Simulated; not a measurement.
{"formula": "Na3Cr2H9", "space_group": "P-3m1", "property": "altermagnetism and spin splitting", "method": {"name": "r²SCAN", "program": "dft", "known_error": "Its classing of a given order agreed with a second analysis for all 137 antiferromagnets in our tests, so it is as sure as the calculated order and structure."}, "notes": ["The remaining notes are on the crystal's structure and ground state.", "r²SCAN can choose the wrong magnetic order, or give one to a crystal that really has none."], "caution": "The crystal's structure or ground state is in some doubt; see the notes after the results.", "values": {"is_altermagnet": false, "largest_spin_moment_within_a_sphere_μB": 2.03}, "structure": {"cell": {"a": 5.138, "c": 6.403}, "sites": [["Na", "1a", 0, 0, 0], ["Na", "2d", "1/3", "2/3", 0.3679], ["Cr", "2d", "1/3", "2/3", 0.8522], ["H", "3e", 0.5, 0, 0], ["H", "6i", 0.1843, 0.8157, 0.6952]], "relaxed_in": "r²SCAN", "starting_structure": "a calculated one from the Alexandria database"}, "ground_state": {"method": "r²SCAN", "program": "dft", "energy_above_hull_meV_per_atom": 3, "magnetic_order": "antiferromagnetic"}, "notes_on_the_results": {"notes": ["In the calculated order, spins are opposed in all of the Cr–Cr pairs at 3.52 Å. The real crystal's pattern can be another.", "It isn't an altermagnet, since an inversion takes one spin's atoms to the other's, which makes the two spins' bands the same at every k-point. None of the orders that were searched is one.", "The remaining notes are on the crystal's structure and ground state.", "Without a U, the gap in r²SCAN of a compound with moments on an open d shell can be several times too narrow."]}}